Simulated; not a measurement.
{"series": "Binding of C₂H₃N₃, to give Ag(I) with n × 1,2,4-triazole, at a net charge of +1", "what_changes": "the number of ligands, n", "about": "These values are gathered from the members' own records, and the series may have further members that aren't given here. A pair of members is compared in the methods that have both. The methods disagree on it if two put it in opposite orders, each by more than any stated margin, and it's otherwise too close to tell if one is within that margin. Signs are counted likewise. A percentage is null where the mean size is within the margin. Agreement between methods doesn't show that they're right.", "quantities": [{"quantity": "log₁₀ K of binding, with 12 outer waters", "methods_and_checks": ["Single points in def2-TZVPD and SMD water, with any CCSD(T) in a local approximation (DLPNO) and near its basis limit, on B3LYP-D4's structures and vibrations of the lowest forms that a learned potential proposed, at 25 °C. Any CCSD(T) has ωB97M-V's outer waters. All methods share their arrangements, which scatter by about 6 kJ/mol a solute, so small differences between members may be chance. Against 553 binding constants that were measured, or follow from measured constants, ωB97M-V's values with 12 outer waters were 2.5 powers of ten off on average (50% of their mean size), with a mean error of +1.8. The other methods' average misses were: PBE0-D3(BJ) 3.3, r²SCAN-D4 2.9, CCSD(T) 2.5 (on 131). Between like-charged cases that differ only in the ion or the ligand, the 2741 changes were off by 67% of their measured mean size, and 92% of the 1754 of a power of ten or more had the right sign. Within one oxidation state, the 2708 changes were off by 67% of their measured mean size, and 92% of the 1736 of a power of ten or more had the right sign. The check of ωB97M-V, whose marks were 2 powers of ten, 50% and 85%, was missed."], "members": [{"member": "n = 1", "note": "[Ag(H₂O)₄]⁺ + C₂H₃N₃ ⇌ [Ag(C₂H₃N₃)(H₂O)₂]⁺ + 2 H₂O. Its record lists a doubt.", "ωB97M-V": -0.2, "PBE0-D3(BJ)": 0.2, "r²SCAN-D4": 0.3}, {"member": "n = 2", "note": "[Ag(C₂H₃N₃)(H₂O)₂]⁺ + C₂H₃N₃ ⇌ [Ag(C₂H₃N₃)₂]⁺ + 2 H₂O.", "ωB97M-V": 3.3, "PBE0-D3(BJ)": 6.3, "r²SCAN-D4": 4.2, "CCSD(T)": 5.0}], "agreement": {"margin": 0.5, "all methods": {"on_each_member's_sign": {"agree": 1, "disagree": 0, "too_close_to_tell": 1}, "on_each_pair's_order": {"agree": 1, "disagree": 0}}, "PBE0-D3(BJ) against ωB97M-V": {"on_each_member's_sign": {"agree": 1, "disagree": 0, "too_close_to_tell": 1}, "on_each_pair's_order": {"agree": 1, "disagree": 0}, "mean_difference": 1.7, "mean_absolute_difference_as_percent_of_the_mean_size": 97.1, "mean_absolute_difference_in_changes_between_members_as_percent_of_their_mean_size": 74.3}, "r²SCAN-D4 against ωB97M-V": {"on_each_member's_sign": {"agree": 1, "disagree": 0, "too_close_to_tell": 1}, "on_each_pair's_order": {"agree": 1, "disagree": 0}, "mean_difference": 0.7, "mean_absolute_difference_as_percent_of_the_mean_size": 40.0, "mean_absolute_difference_in_changes_between_members_as_percent_of_their_mean_size": 11.4}}}, {"quantity": "log₁₀ K of binding, with no outer waters", "methods_and_checks": ["Single points in def2-TZVPD and SMD water, with any CCSD(T) in a local approximation (DLPNO) and near its basis limit, on B3LYP-D4's structures and vibrations of the lowest forms that a learned potential proposed, at 25 °C. Each species' form was chosen by ωB97M-V, allowing for outer waters, and so needn't be its lowest without them, or in another method. Against 553 binding constants that were measured, or follow from measured constants, ωB97M-V's values with no outer waters were 9.3 powers of ten off on average (185% of their mean size), with a mean error of +9.3. The other methods' average misses were: PBE0-D3(BJ) 10.0, r²SCAN-D4 10.1, LC-ωPBE-D3(BJ) 10.4, CCSD(T) 9.1 (on 188). Between like-charged cases that differ only in the ion or the ligand, the 2741 changes were off by 121% of their measured mean size, and 93% of the 1754 of a power of ten or more had the right sign. Within one oxidation state, the 2708 changes were off by 120% of their measured mean size, and 93% of the 1736 of a power of ten or more had the right sign. The check of ωB97M-V, whose marks were 2 powers of ten, 50% and 85%, was missed."], "members": [{"member": "n = 1", "note": "[Ag(H₂O)₅]⁺ + C₂H₃N₃ ⇌ [Ag(C₂H₃N₃)(H₂O)₂]⁺ + 3 H₂O. Its record lists a doubt.", "ωB97M-V": 4.2, "PBE0-D3(BJ)": 5.7, "r²SCAN-D4": 4.6, "LC-ωPBE-D3(BJ)": 6.5, "CCSD(T)": 6.6}, {"member": "n = 2", "note": "[Ag(C₂H₃N₃)(H₂O)₂]⁺ + C₂H₃N₃ ⇌ [Ag(C₂H₃N₃)₂]⁺ + 2 H₂O.", "ωB97M-V": 3.5, "PBE0-D3(BJ)": 5.0, "r²SCAN-D4": 4.4, "LC-ωPBE-D3(BJ)": 5.3, "CCSD(T)": 5.3}], "agreement": {"margin": 0.5, "all methods": {"on_each_member's_sign": {"agree": 2, "disagree": 0}, "on_each_pair's_order": {"agree": 0, "disagree": 0, "too_close_to_tell": 1}}, "PBE0-D3(BJ) against ωB97M-V": {"on_each_member's_sign": {"agree": 2, "disagree": 0}, "on_each_pair's_order": {"agree": 1, "disagree": 0}, "mean_difference": 1.5, "mean_absolute_difference_as_percent_of_the_mean_size": 39.0, "mean_absolute_difference_in_changes_between_members_as_percent_of_their_mean_size": 0.0}, "r²SCAN-D4 against ωB97M-V": {"on_each_member's_sign": {"agree": 2, "disagree": 0}, "on_each_pair's_order": {"agree": 0, "disagree": 0, "too_close_to_tell": 1}, "mean_difference": 0.65, "mean_absolute_difference_as_percent_of_the_mean_size": 16.9, "mean_absolute_difference_in_changes_between_members_as_percent_of_their_mean_size": 71.4}, "LC-ωPBE-D3(BJ) against ωB97M-V": {"on_each_member's_sign": {"agree": 2, "disagree": 0}, "on_each_pair's_order": {"agree": 1, "disagree": 0}, "mean_difference": 2.05, "mean_absolute_difference_as_percent_of_the_mean_size": 53.2, "mean_absolute_difference_in_changes_between_members_as_percent_of_their_mean_size": 71.4}, "CCSD(T) against ωB97M-V": {"on_each_member's_sign": {"agree": 2, "disagree": 0}, "on_each_pair's_order": {"agree": 1, "disagree": 0}, "mean_difference": 2.1, "mean_absolute_difference_as_percent_of_the_mean_size": 54.5, "mean_absolute_difference_in_changes_between_members_as_percent_of_their_mean_size": 85.7}}}, {"quantity": "the product's shortest bond from the centre to that ligand, in Å", "methods_and_checks": ["B3LYP-D4 in C-PCM water, with no outer waters. Each species' form was chosen by ωB97M-V, allowing for outer waters, and so needn't be its lowest without them, or in another method."], "members": [{"member": "n = 1", "note": "In [Ag(C₂H₃N₃)(H₂O)₂]⁺.", "B3LYP-D4": 2.142}, {"member": "n = 2", "note": "In [Ag(C₂H₃N₃)₂]⁺.", "B3LYP-D4": 2.105}]}]}